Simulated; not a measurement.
{"formula": "Fe2(O2)F5", "space_group": "Imma", "property": "magnetic ground state among collinear orders", "method": {"name": "r²SCAN+U (U = 2.5 eV on Fe)", "program": "dft", "known_error": "On oxides and halides with a U in our tests, it told rightly whether a magnet has a net moment or is an antiferromagnet in 158 of 184, missed measured ordered moments by 0.3 μB on average, and gave an order to 10 of 11 that really have none. Its competing phases and elements may have used any of our builds. Put on one zero, their energies agreed within 0.13 meV per atom in nine of ten, but about one magnetic run in fifty ended in another state."}, "notes": ["The moments are spins alone, and a site's is that within a sphere whose radius is about 0.4 of its atom's shortest bond.", "A label such as Fe1 counts that element's sites, in the structure's order.", "In our tests on five chlorides and bromides, the gap in r²SCAN with a U was up to 1.5 eV too narrow. We have tested no fluoride, whose gap may be several eV too narrow."], "caution": "Some of these results are doubtful; see the notes after them.", "structure": {"cell": {"a": 7.536, "b": 11.192, "c": 5.508}, "sites": [["Fe", "4a", 0, 0, 0], ["Fe", "4c", 0.25, 0.25, 0.25], ["O", "8h", 0, 0.0345, 0.5872], ["F", "4e", 0, 0.25, 0.3627], ["F", "16j", 0.1804, 0.1254, 0.0262]], "relaxed_in": "r²SCAN+U (U = 2.5 eV on Fe)", "starting_structure": "a calculated one from the Alexandria database"}, "values": {"magnetic_order": "ferrimagnetic", "kind_of_order_is_decided_in_this_method": true, "net_moment_μB_per_formula_unit": 1.0, "magnetisation_T": 0.1, "site_moments_μB": {"Fe1": 3.65, "Fe2": -4.09, "O": 0.51, "F1": -0.14, "F2": -0.03}, "list_of_orders": [{"order": "the ground state's order (spins opposed in all of the Fe1–Fe2 pairs at 3.65 Å and none of the Fe2–Fe2 pairs at 3.77 Å)", "energy_meV_per_magnetic_atom": -66}, {"order": "spins opposed in 3/4 of the Fe1–Fe2 pairs at 3.65 Å and half of the Fe2–Fe2 pairs at 3.77 Å", "energy_meV_per_magnetic_atom": -59}, {"order": "spins opposed in half of the Fe1–Fe2 pairs at 3.65 Å, all of the Fe2–Fe2 pairs at 3.77 Å and all of the Fe1–Fe1 pairs at 5.60 Å", "energy_meV_per_magnetic_atom": -53}, {"order": "parallel spins", "energy_meV_per_magnetic_atom": 0}]}, "ground_state": {"method": "r²SCAN+U", "program": "dft", "energy_above_hull_meV_per_atom": 147}, "notes_on_the_results": {"notes": ["By their coarse meshes of k-points, the list's energies can be several meV off.", "The crystal holds O₂ or O₃ units that are hardly reduced. They gain from oxygen's fitted energy without having reacted, so it looks more stable than it is.", "Spins are opposed in all of the Fe1–Fe2 pairs at 3.64 Å and in none of the Fe2–Fe2 pairs at 3.77 Å. The pairs that F bridges at over 140° are Fe–F–Fe at 3.77 Å (144°), all parallel.", "This is the lowest state found from 14 collinear starts. The list's distances and energies, per Fe, are from rougher runs with fewer k-points, on the structure relaxed from parallel spins. With the two compared states relaxed and with the full k-points, this state lies 68 meV per Fe below parallel spins. The list leaves out further states, from −52 up.", "The electrons with a U may settle in several states, and this is the lowest that a search found in this cell."]}}